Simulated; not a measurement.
{"property": "XPS core-level shifts at a defect", "host": "monoclinic HfO₂", "formula": "HfO2", "space_group": "P2_1/c", "defect": "C on a site of O next to Mg on a site of Hf", "symbol": "C_O–Mg_Hf(-2)", "charge": -2, "series": ["Core-level shifts of Mg in monoclinic HfO₂", "Core-level shifts of C in monoclinic HfO₂", "Core-level shifts of the host's atoms around a guest on a site of O next to Mg on a site of Hf in monoclinic HfO₂"], "method": "Every value is calculated by DFT, and not measured, in the plane-wave PAW program VASP 6.6.1. The cell has 144 sites, on a lattice from r²SCAN in our DFT code, with one mean-value k-point, a cutoff of 410 eV and the PAW files C, Hf_sv_GW, Mg_GW and O. The start is the lowest state of this charge in an earlier search of many sites, shapes and spins, in r²SCAN and HSE06. Its relaxation is in the meta-GGA r²SCAN, as a closed shell. That state's bonds, charges and core levels are used to choose at most three atoms, within 5.5 Å of the defect. On that structure, r²SCAN, the screened hybrid HSE06 and the GGA PBEsol give each one's binding energy as the difference of two total energies (ΔSCF), without and with a whole core hole. Its electron leaves the cell, the valence electrons relax, and the atoms and the other core electrons are held. The hole has no spin, and there is no spin–orbit coupling. Such an energy holds a constant of the PAW file, so only its shift is given, from a reference in the same supercell. Our own code aligns each cell with the perfect one by its far atoms' core levels, and takes out the potential of a charged defect's images, as Kumagai and Oba's point charges (Phys. Rev. B 89, 195205) in the crystal's calculated static permittivity. Bader charges are from critic2, with the smooth valence density summed in the whole density's basins, so they can differ from all-electron ones. The warm-ups start from neutral atoms' density, which in a charged cell draws a harmless warning from VASP's mixer (BRMIX).", "definitions": "A positive shift is to a higher binding energy. It's that between two peaks of one sample, with one Fermi level, in the limit of few defects. A defect that moves the Fermi level also moves all the peaks together, which isn't counted. A charged defect's own potential is counted, with no screening by free carriers or by a nearby defect of the other sign. The initial-state part is from the Kohn–Sham core level in the ground state, and the screening part is the rest, which is negative where the electrons screen the hole better than at the reference. The final state is the one that an SCF with a closed shell reached, and there are no satellites, widths or intensities. Few atoms lie beside a dilute defect, so a shift doesn't show that its peak could be seen. A small v is a vacancy.", "lab_check": "This method missed its lab check, whose mark was a mean miss of 25%. On 36 shifts of a host's atom with one or two known bonds changed, r²SCAN's mean miss was 0.63 eV, or 56% of the measured shifts' mean size (59% in HSE06 and 52% in PBEsol). Of the 34 that were measured at 0.3 eV or more, it gave 33 the right sign and 1 almost no shift, but it gave the smaller shift of Si–H in silicon the wrong sign. All are lines of O, C, Si, Ge or As, so no metal's line was checked, and none was measured at a lone defect in a bulk crystal. They are of the same bond at a surface, at an interface or in a film, where its strain, screening and charge differ. Our shift was too large in 13 of the 14 where our defect was charged (mostly O–H), and too small in 15 of the 22 where it was neutral. On 6 shifts between two forms of a guest, mostly in heavily doped or implanted samples, r²SCAN's mean miss was 2.55 eV (89%), with every sign right. Most of that miss is from two shifts in SiO₂ between forms of opposite charge, which it made about 2.5 times too large.", "known_error": "In our tests in r²SCAN, a cell about twice as large moved 35 shifts at 16 charged defects by a mean 0.02 eV (1.5% of their mean size) and at most 0.08, and 12 shifts at 6 neutral ones by a mean 0.04 eV (6%) and at most 0.15, at a deep defect in silicon. A cutoff of 600 eV with harder PAW files for the light elements moved 20 shifts by a mean 0.01 eV (0.7%). Like atoms' core levels in the perfect cells differ by up to 0.04 eV, and mostly by under 0.01, so a shift of under 0.1 eV means little. Searching 61 defects again, with three times the random moves, found a lower state at 7 of their 183 stable charges (4%).", "notes": ["In our test on one pair of gas molecules, the frozen core of this PAW file for Mg made the Mg 2p shift 13% larger than all-electron ΔSCF's in PySCF.", "In our tests on a few gas molecules, this PAW file for Hf, with its frozen core, made Hf 4f shifts from the HfO₂ molecule's line about 0.3 eV (19%) larger than all-electron ΔSCF's in PySCF."], "lines": [{"line": "Mg 2p", "atom": "Mg1", "which": "the defect's own Mg", "neighbours_in_r²SCAN": "6 O at 2.02 to 2.30 Å", "Bader_charge_in_r²SCAN_e": 1.7, "against": "the line of Mg_Hf(-2) in the same crystal", "shift_eV": {"r²SCAN": 0.18, "HSE06": 0.19, "PBEsol": 0.17}, "agreement_between_methods": "The three methods agree on the sign. They span 0.02 eV, or 11% of their mean size.", "parts_in_r²SCAN_eV": {"initial_state": 0.22, "screening": -0.04}, "alignment_and_images_included_in_r²SCAN_eV": 0.04, "reference_sites_in_r²SCAN": [{"neighbours": "7 O at 2.01 to 2.49 Å", "Bader_charge_e": 1.71}]}, {"line": "C 1s", "atom": "C2", "which": "the defect's own C", "neighbours_in_r²SCAN": "1 O at 1.59 Å and 3 Hf at 2.15 to 2.33 Å", "Bader_charge_in_r²SCAN_e": -0.99, "against": "the line of C_i(+4) in the same crystal", "shift_eV": {"r²SCAN": -10.14, "HSE06": -10.23, "PBEsol": -9.51}, "agreement_between_methods": "The three methods agree on the sign. They span 0.72 eV, or 7% of their mean size.", "parts_in_r²SCAN_eV": {"initial_state": -8.82, "screening": -1.32}, "alignment_and_images_included_in_r²SCAN_eV": -1.21, "reference_sites_in_r²SCAN": [{"neighbours": "4 O at 1.39 to 1.43 Å and 4 Hf at 2.61 to 2.81 Å", "Bader_charge_e": 2.1}]}, {"line": "Hf 4f", "atom": "Hf8", "which": "the Hf whose bonds the defect changes most, or one of several such, which is on or near a site of its own, 2.1 Å from the nearest part of the defect", "neighbours_in_r²SCAN": "6 O at 2.13 to 2.19 Å and 1 C at 2.15 Å", "Bader_charge_in_r²SCAN_e": 2.46, "against": "the line of Hf in the perfect crystal", "shift_eV": {"r²SCAN": -1.22, "HSE06": -1.25, "PBEsol": -1.13}, "agreement_between_methods": "The three methods agree on the sign. They span 0.12 eV, or 10% of their mean size.", "parts_in_r²SCAN_eV": {"initial_state": -0.88, "screening": -0.34}, "alignment_and_images_included_in_r²SCAN_eV": -0.43, "reference_sites_in_r²SCAN": [{"neighbours": "7 O at 2.04 to 2.25 Å", "Bader_charge_e": 2.65}]}], "structure_in_r²SCAN": {"shape": "One Mg lies on a 7-fold site of Hf, with 6 O at 2.02 to 2.30 Å. One C lies between the sites, with 1 O at 1.59 Å and 3 Hf at 2.15 to 2.33 Å. A 3-fold site of O is empty, 2.29 Å from the Mg and 1.34 Å from the C. Those two atoms are 3.41 Å apart. The empty site of O is of kind 2 of 2, which has 3 Hf at 2.04 to 2.14 Å in the perfect crystal.", "largest_force_eV_per_Å": 0.02, "triplet_above_the_closed_shell_at_this_structure_and_k_point_eV": 2.67, "nearest_and_most_shifted_atoms": {"columns": "atom, x, y and z (Å from the defect's middle), Bader charge (e), and initial-state shift (eV; C 1s, Hf 4f, Mg 2p and O 1s) from its own site in the perfect crystal, or for one of the defect's own atoms from its reference", "rows": ["Mg1 -0.423 0.404 -1.789 +1.70 +0.22", "C2 0.096 -0.085 1.543 -0.99 -8.82", "O3 0.033 -1.139 2.731 -1.17 +1.20", "Hf4 1.945 0.744 0.646 +2.52 -0.69", "O5 1.293 1.320 -1.230 -1.34 -0.76", "O6 -1.089 1.819 -3.119 -1.38 -0.75", "O7 0.724 -1.213 -2.322 -1.35 -0.86", "Hf8 -0.944 -1.873 0.948 +2.46 -0.88", "O9 -1.875 -0.782 -0.651 -1.40 -0.58", "O10 -1.612 -0.753 -3.356 -1.36 -0.78", "O11 -1.501 1.942 -0.452 -1.35 -0.70", "Hf12 -1.208 0.395 3.411 +2.55 -0.58", "O13 0.967 2.480 1.173 -1.29 -0.55", "O14 -2.532 -0.768 1.968 -1.36 -0.49", "O15 2.789 -0.756 1.955 -1.35 -0.39", "O16 0.894 -2.913 1.194 -1.32 -0.38"]}, "references": {"C_i(+4)": "One C lies between the sites, with 4 O at 1.39 to 1.43 Å and 4 Hf at 2.61 to 2.81 Å. Of the host's other atoms, these have drawn apart: Hf–O from 2.14 to 2.90 Å, O–Hf from 2.16 to 2.97 Å and Hf–O from 2.14 to 2.81 Å.", "Mg_Hf(-2)": "One Mg lies on a 7-fold site of Hf, with 7 O at 2.01 to 2.49 Å."}, "primitive_cell_Å": ["5.1136 0.0000 -0.0068", "0.0000 5.1816 0.0000", "-0.8647 0.0000 5.2237"], "supercell_matrix": [[-1, 2, -1], [1, 2, 1], [2, -1, -1]], "nearest_image_Å": 12.4}, "run_times": ["r²SCAN relaxation in VASP, with core levels and a triplet's single point, 3 runs (144 to 145 atoms): 564 to 708 s each on 16 vCPUs (AMD EPYC, Intel Xeon).", "r²SCAN relaxation of the perfect cell in VASP, with core levels and Bader charges (144 atoms): 341 s on 16 vCPUs (AMD EPYC).", "r²SCAN single point in VASP, and its Bader charges in critic2, 4 runs (144 to 145 atoms): 246 to 359 s each on 16 vCPUs (AMD EPYC).", "r²SCAN single points without a core hole and with each, in VASP, from a semilocal warm-up, 5 runs (144 to 145 atoms): 415 to 1,601 s each on 16 vCPUs (AMD EPYC).", "HSE06 single point without a core hole, in VASP, from a semilocal warm-up, 4 runs (144 to 145 atoms): 1,096 to 2,160 s each on 16 vCPUs (AMD EPYC, Intel Xeon).", "HSE06 single point with a core hole, in VASP, from a semilocal warm-up, 8 runs (144 to 145 atoms): 1,185 to 1,869 s each on 16 vCPUs (AMD EPYC, Intel Xeon).", "PBEsol single points without a core hole and with each, in VASP, from a semilocal warm-up, 5 runs (144 to 145 atoms): 219 to 549 s each on 16 vCPUs (AMD EPYC, Intel Xeon).", "PBEsol single point without a core hole, in VASP, from a semilocal warm-up (144 atoms): 222 s on 16 vCPUs (AMD EPYC)."]}